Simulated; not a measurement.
{"formula": "Ag2WO4", "space_group": "Pnnm", "property": "an insulator's optical gap, which is its quasiparticle gap less the exciton's binding", "method": {"name": "G₀W₀ with the Bethe–Salpeter equation, starting from the crystal as relaxed in r²SCAN", "program": "dft", "as_run": ["Optical gap by G₀W₀ and the Bethe–Salpeter equation, in the DFT code, from r²SCAN's states on its structure from r²SCAN. Spin–orbit coupling, phonons and the ions' screening are left out."], "by_quantity": ["optical gap: G₀W₀ and the Bethe–Salpeter equation, for the lowest exciton, which may be dark or indirect"], "in_general": "The lowest singlet exciton's binding energy is taken off G₀W₀'s gap from r²SCAN. Spin–orbit coupling, phonons and the ions' screening are left out. The result missed 45 measured optical gaps above 3 eV by 0.4 eV on average, against HSE06's 0.8. It averaged 0.3 eV too low above 5 eV. Those tests extrapolated the basis, where this calculation takes the DFT code's correction for it, and their errors needn't hold where compact d or f levels form a band edge. The DFT code calculates the quasiparticle levels and solves the equation. Our own scripts extrapolate both in k-points, apply the DFT code's correction for the incomplete basis, subtract the binding from the gap, and use the Wannier–Mott formula for an exciton that is too wide.", "caveats": ["No parameter was fitted to measurement, but r²SCAN is G₀W₀'s usual start here because it came nearest to measured gaps in tests, which may have included this crystal."]}, "notes": ["Optical gap by G₀W₀ and the Bethe–Salpeter equation, in the DFT code, from r²SCAN's states on its structure from r²SCAN. Spin–orbit coupling, phonons and the ions' screening are left out."], "caution": "Some of these results are doubtful; see the notes after them.", "values": {"optical_gap_by_G₀W₀_and_the_Bethe–Salpeter_equation_in_eV": 2.86, "energy_of_the_lowest_direct_exciton_by_G₀W₀_and_the_Bethe–Salpeter_equation_in_eV": 2.88, "excess_of_the_least_direct_gap_over_the_band_gap_by_G₀W₀_before_the_exciton_in_eV": 0.02, "binding_energy_of_the_exciton_that_the_optical_gap_counts_in_eV": 0.4, "band_gap_by_G₀W₀_before_the_exciton_in_eV": 3.26, "is_found_to_have_a_dark_or_weak_lowest_exciton_with_no_bright_line_within_0.4_eV_(counted_as_no_if_its_brightness_isn't_calculated)": true}, "structure": {"cell": {"a": 6.169, "b": 10.136, "c": 12.125}, "sites": [["Ag", "2a", 0, 0, 0], ["Ag", "2c", 0, 0.5, 0], ["Ag", "4e", 0, 0, 0.2818], ["Ag", "8h", 0.0117, 0.2456, 0.1491], ["W", "4f", 0, 0.5, 0.3558], ["W", "4g", 0.4858, 0.7262, 0], ["O", "4g", 0.2961, 0.3896, 0], ["O", "4g", 0.3391, 0.916, 0], ["O", "8h", 0.1655, 0.6535, 0.3896], ["O", "8h", 0.1823, 0.1748, 0.3867], ["O", "8h", 0.1857, 0.4228, 0.2637]], "relaxed_in": "r²SCAN", "starting_structure": "a calculated one from the Materials Project"}, "notes_on_the_results": {"notes": ["Band gap by G₀W₀: 3.26 eV, indirect, from Γ to the zone-boundary point k = (0, 0.5, 0). The least direct gap is 3.28 eV, at the zone-boundary point k = (0, 0.5, 0). Other k-points, in another valley or along a flat band, lie so near an edge in energy that whether the gap is direct is too close to tell. Taken at face value, the valence band is about as high at a point near k = (0.06, 0.39, 0.11) as at Γ, and the conduction band is about as high at the zone-boundary point k = (0, 0.5, 0.5) as at the zone-boundary point k = (0, 0.5, 0). Here k is in the reciprocal axes of the conventional cell.", "On r²SCAN's bands, all moved by one shift, the equation binds the lowest singlet exciton by 0.42 eV below the least direct gap, with an electronic permittivity of 4.99 in the random-phase approximation, after numerical corrections to the 0.42 and 0.41 eV that meshes of 12 and 24 k-points give. On G₀W₀'s own levels, by a run on a coarse mesh, that becomes 0.40 eV.", "The lowest singlet is dark, with an oscillator strength under 0.0001 per nm³. It sets the optical gap all the same, since it can still absorb a little, by itself or with a phonon. No bright line lies below the direct gap.", "Optical gap: 2.86 eV, with a numerical error of about 0.25 eV. That error's share from the basis isn't measured for this crystal, but is taken as 40% of G₀W₀'s correction for it, and at least 0.25 eV. The binding energy is taken off the band gap, which lies a little under the least direct one.", "The compact d levels of Ag converge very slowly with the basis in GW, so where they form a band edge, the gap rests on the DFT code's correction for that basis, and may be off by a few tenths of an eV. Spin–orbit coupling narrows r²SCAN's gap by 0.05 eV, which isn't included."], "on_the_method": {"caveats": ["The compact d levels of Ag converge very slowly with the basis in GW, so where they form a band edge, the gap rests on the DFT code's correction for that basis, and may be off by a few tenths of an eV."], "uncertainty_of_the_calculation": {"optical gap": "0.25 eV"}}}, "run_times": {"this_calculation": ["G₀W₀@r²SCAN quasiparticle energies with their ground state (56 atoms, 4 k-points, 2,026 bands, 100 eV screening cutoff): 78 s on 16 vCPUs (Intel Xeon).", "G₀W₀@r²SCAN quasiparticle energies with their ground state (56 atoms, 8 k-points, 2,026 bands, 100 eV screening cutoff): 76 s on 60 vCPUs (AMD EPYC).", "G₀W₀@r²SCAN quasiparticle energies without the basis correction, with their ground state (56 atoms, 8 k-points, 2,026 bands, 100 eV screening cutoff): 2.2 min on 16 vCPUs (Intel Xeon).", "G₀W₀@r²SCAN quasiparticle energies with the basis correction, with their ground state (56 atoms, 8 k-points, 1,327 bands, 101 eV screening cutoff): 1.9 min on 16 vCPUs (Intel Xeon).", "r²SCAN single point with band energies (56 atoms, 12 k-points, bands at 1 k-point): 44 s on 4 vCPUs (Intel Xeon).", "r²SCAN single point with band energies, 4 runs (56 atoms): from 10 s (12 k-points, bands at 2 k-points) to 62 s (48 k-points, bands at 53 k-points) on 16 vCPUs, summing to 2.5 min.", "r²SCAN DFPT permittivity and Born charges with their ground state (56 atoms, 45 k-points, 96-point k-mesh for the field's response in a reduced basis): 12 min on 32 vCPUs (AMD EPYC).", "BSE@r²SCAN singlet and triplet excitons with their ground state and RPA screening, 2 runs (56 atoms, 12 k-points, 78 valence and 12 conduction bands, 609 empty bands in the screening, 50 eV screening cutoff): 11 to 12 min each on 16 vCPUs (AMD EPYC).", "BSE@r²SCAN singlet and triplet excitons with their ground state and RPA screening, 2 runs (56 atoms): 26 min (24 k-points, 78 valence and 12 conduction bands, 609 empty bands in the screening, 50 eV screening cutoff) and 2.1 h (12 k-points, 86 valence and 21 conduction bands, 1,987 empty bands in the screening, 110 eV screening cutoff) on 32 vCPUs.", "BSE@r²SCAN singlet and triplet excitons with their ground state and RPA screening, out of memory (56 atoms, 12 k-points, 117 valence and 32 conduction bands, 1,987 empty bands in the screening, 110 eV screening cutoff): 3 s on 32 vCPUs (AMD EPYC).", "BSE@r²SCAN singlet and triplet excitons with their ground state and RPA screening, out of memory (56 atoms, 12 k-points, 117 valence and 32 conduction bands, 1,987 empty bands in the screening, 110 eV screening cutoff): 4 s on 60 vCPUs (AMD EPYC).", "BSE@G₀W₀@r²SCAN singlet exciton with its quasiparticle energies and ground state (56 atoms, 12 k-points, 78 valence and 12 conduction bands, 1,722 empty bands in the screening, 100 eV screening cutoff): 1.7 h on 32 vCPUs (AMD EPYC).", "r²SCAN+SOC single point with band energies (56 atoms, 12 k-points, with a search for the band edges over many further k-points): 2.5 min on 16 vCPUs (AMD EPYC).", "Together these used 152 vCPU-hours."]}}